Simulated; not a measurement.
{"series": "Guests put into the same voids of amorphous Ta₄N₅, in which only the guest changes", "guest": "K", "host": "amorphous Ta₄N₅", "what": "One extra K atom, put in turn into each cell's roomiest void and the roomiest that lies 4.5 Å or more from that, and the lowest way that was found out of the place in which it comes to rest. That can be the site of a host atom, which it has pushed away. These are single hops, often uphill or with neighbours moving too, and not a path across the film.", "method": "Plane-wave PAW DFT in our DFT code, in neutral cells at the host's own lattice, with a Gaussian smearing of 0.1 eV and no vibrational terms. r²SCAN relaxed the atoms to about 0.025 eV/Å, and ran climbing-image elastic bands to 0.06, at the one k-point (¼, ¼, ¼) and without the program's default test that a top has only one unstable direction. Its energies are single points with a search for lower electronic states, on a shifted 2×2×2 mesh, with a smooth cutoff centred on 510 eV, and are extrapolated to no smearing. PBEsol and RPBE have the same structures, scaled to the host's volume in that functional, with no relaxation or search of their own, so a very low barrier can come out negative. They start from r²SCAN's state, or for a foreign guest from V to Ni afresh, with a moment on it.", "search": "The learned potential PET-MAD-S 1.6 let the guest fall, up to six times, to any lower state that it found within 2 Å or behind a barrier under 0.3 eV. It then pulled it in up to 16 directions until it rested in a well 2 Å or more away, and relaxed up to six of those paths. r²SCAN ran up to four of the lowest. From r²SCAN's start, another learned potential then made bands to up to 32 points around the guest, and r²SCAN ran up to three of the lowest. Where r²SCAN met a lower start, both searches proposed again from there, for up to six rounds in all. r²SCAN's lowest band from the last start that moves the guest 1.8 Å or more is given, with any that ends in a well preferred.", "definitions": "The solution energy is the cell's with the guest, less the host's and that of an atom of the guest's element. Where the host relaxed to a lower state once the guest was taken out, that state is the reference (host_settled_by_eV). The barrier is the path's top over its start, and the top over the element is the sum of those two. Any settling of the glass along the path counts in its top and end. Where the guest's resting place includes the chief moves of a still lower state, which the same cell reached once a guest was taken out in another run, that one is the reference (host_settled_in_another_run_by_eV). An element's reference is its crystal, relaxed in each functional: body-centred cubic K. A rate is (kT/h) exp(−barrier/kT), with that prefactor assumed, for a guest that is already at the start. It ignores the hop back, and so is no rate of diffusion. Neighbours lie within 0.45 Å of the sum of the two covalent radii. Charges and volumes are Bader's, and are null where the program warned of unstable basins at or beside the guest, and for Be, whose charges proved erratic. Moments are Hirshfeld's, and in a host that is otherwise no magnet a small one on the cell alone may be an artefact. atoms_near lists those within 3.6 Å of the guest, by their x, y and z from it in Å. band is at the one k-point, and gives each image's distance of the guest from its start in Å, and its energy in eV. Of the other bands, an unfinished one was usually stopped as too high, so its top is no saddle, and one to no well ends under 0.05 eV below its top. band's_warnings are the program's own codes. estimated_change_at_a_relaxed_volume_eV comes from the pressures and the bulk modulus, and isn't included in any value.", "lab_check": "This missed its check. It rests on three loose measurements of Cu's activation energy, with a mark of 25% on average. The last probably includes the energy of solution, and our mean top over the element is 58% under it. We found no value that we could use for amorphous Ta–N, Ta–Si–N, Ti–Si–N, W–N or a carbide. In 32 scored cases in metallic glasses the same barrier was on average 53% off, and too low in all. So these single hops' barriers and rates shouldn't be taken for those of long-range diffusion. No solution energy was checked.", "known_errors": "Sites differ, so in nitrides and carbides a case's mean solution energy has a standard error of about 0.24 eV (34% of its typical size), and its mean barrier one of 0.23 eV (18%). In other hosts those are 0.16 eV (26%) and 0.18 eV (16%). A missed path leaves a barrier too high, and a missed site leaves a solution energy too high and usually its barrier too low. A settling of the glass that no run exposed counts as binding, and leaves a solution energy too low. The later rounds of the search lowered the first round's top by over 0.1 eV in 161 of 791 voids. In 5% of hops the motion across the top is chiefly the host's, so the barrier of the guest's own step may differ. In 15 cases, a search twice as hard from another seed moved 90 solution energies by a mean of 0.24 eV (31% of their mean size): 22 down and 14 up by over 0.1 eV, and at worst by 2.0. It moved 88 barriers by a mean of 0.29 eV (22% of their mean size): 22 down and 24 up by over 0.1 eV, and at worst by 2.5. It moved those 15 cases' mean barriers by a mean of 0.16 eV (12% of their mean size). Going from the one k-point to the mesh moved 1309 barriers of voids and vacancies by a mean of 0.05 eV (5% of their mean size), and a 3×3×3 mesh then moved 16 voids' barriers by a mean of 0.02 eV (1% of their mean size). VASP's r²SCAN, on the same structures, differed from 23 barriers by a mean of 0.005 eV (0.5% of their mean size). The test of a top's order left 13 voids' barriers unchanged, 12 of them in metallic glasses. Three more, in trial cells of nitrides, gave no comparison, as the repeat found a lower start. No larger cell was tried.", "the_host": {"cells": "3 periodic cells with no surface, chosen from four or five for a low energy and no strong Bragg peak, though so small a cell can be partly ordered or demixed. Learned potentials quenched them from the melt (NEP89, under 1 GPa, at about 600 K/ps), with springs to keep hot anions from pairing. The learned PET-MAD-S 1.6 annealed each briefly and kept whichever of 330 or more local disturbances, swaps of unlike atoms among them, lowered it, and r²SCAN relaxed it to about zero stress. Such a glass can still settle further, and a deposited film can be more porous, less pure or crystalline.", "atoms_in_a_cell": {"N": 65, "Ta": 52}, "in_r²SCAN_without_spin": {"density_g_cm3": 12.26, "one_cell's_rough_bulk_modulus_GPa": 240, "states_at_the_Fermi_level_per_eV_and_atom": 0.22, "mean_Bader_charges_e": {"N": -1.66, "Ta": 2.08}}}, "over_the_voids": {"solution_energy_eV": {"count": 6, "mean": {"r²SCAN": 0.85, "PBEsol": 0.47, "RPBE": 1.28}, "r²SCAN's_range": [0.01, 1.46], "r²SCAN's_standard_error": 0.21, "methods'_agreement_beyond_0.05_eV": {"on_each_member's_sign": {"agree": 4, "disagree": 1, "too_close_to_tell": 1}, "on_each_pair's_order": {"agree": 13, "disagree": 1, "too_close_to_tell": 1}}}, "barrier_eV": {"count": 5, "mean": {"r²SCAN": 3.72, "PBEsol": 3.64, "RPBE": 3.45}, "r²SCAN's_range": [2.74, 5.37], "r²SCAN's_standard_error": 0.44, "methods'_agreement_beyond_0.05_eV": {"on_each_member's_sign": {"agree": 5, "disagree": 0}, "on_each_pair's_order": {"agree": 7, "disagree": 3}}}, "top_over_the_element_eV": {"count": 5, "mean": {"r²SCAN": 4.74, "PBEsol": 4.22, "RPBE": 4.9}, "r²SCAN's_range": [4.05, 6.31], "r²SCAN's_standard_error": 0.42, "methods'_agreement_beyond_0.05_eV": {"on_each_member's_sign": {"agree": 5, "disagree": 0}, "on_each_pair's_order": {"agree": 8, "disagree": 1, "too_close_to_tell": 1}}}}, "voids": [{"cell": 1, "solution_energy_eV": {"r²SCAN": 0.77, "PBEsol": 0.13, "RPBE": 1.58}, "barrier_eV": {"r²SCAN": 3.61, "PBEsol": 3.35, "RPBE": 3.29}, "top_over_the_element_eV": {"r²SCAN": 4.38, "PBEsol": 3.48, "RPBE": 4.87}, "end_over_start_eV": {"r²SCAN": 3.35, "PBEsol": 3.24, "RPBE": 3.13}, "log10_of_the_hop's_rate_per_s": {"100 °C": {"r²SCAN": -35.9, "PBEsol": -32.4, "RPBE": -31.5, "spread": 4.4}, "400 °C": {"r²SCAN": -13.9, "PBEsol": -11.9, "RPBE": -11.5, "spread": 2.4}}, "in_r²SCAN": {"start's_distance_from_the_void_Å": 0.6, "at_the_start": {"neighbours": {"N": {"count": 7, "shortest_Å": 2.51, "mean_Å": 2.7}, "Ta": {"count": 13, "shortest_Å": 2.9, "mean_Å": 3.52}}, "charge_e": 0.71, "volume_Å³": 14.8, "moment_μB": 0.0, "atoms_near": "N 0.28 2.46 -0.43; N 0.77 -0.23 2.48; N -0.90 0.93 -2.26; N -2.18 -1.07 1.11; N -1.33 -1.87 -1.54; N 2.85 -0.16 -0.11; Ta 2.16 -1.49 1.24; N 1.36 -1.90 -1.73; Ta -1.19 -0.67 2.83; Ta 0.00 -0.91 -3.06; N 0.69 -2.94 1.05; Ta -1.70 2.63 -1.14; Ta 0.97 2.21 -2.33; Ta -2.60 -0.10 -2.24; Ta 0.24 -3.37 -0.93"}, "host_atoms_displaced_over_1_Å_at_the_start": {"N": 10, "Ta": 4}, "rise_in_the_cell's_pressure_on_insertion_GPa": -1.19, "estimated_change_at_a_relaxed_volume_eV": {"solution_energy": -0.03, "barrier": 0.03}, "at_the_top": {"neighbours": {"N": {"count": 7, "shortest_Å": 2.35, "mean_Å": 2.64}, "Ta": {"count": 9, "shortest_Å": 2.74, "mean_Å": 3.3}}, "charge_e": 0.67, "volume_Å³": 14.2, "moment_μB": 0.0, "atoms_near": "N 1.85 -1.02 -1.03; N -2.25 0.78 0.23; N 0.70 1.89 1.53; N 1.80 -0.69 1.93; Ta -1.22 1.45 1.98; N -1.23 0.14 -2.45; Ta 2.52 1.07 0.58; N -1.31 -2.23 -1.15; Ta 0.19 -1.46 -2.44; N -1.23 -0.48 2.61; Ta -2.70 -0.68 -1.02; Ta 2.33 -2.21 0.46; N 0.47 -3.15 1.11; Ta 0.20 -1.96 2.78; N 2.77 1.85 -1.26"}, "moving_most_across_the_top": "the guest", "at_the_end": {"neighbours": {"N": {"count": 8, "shortest_Å": 2.42, "mean_Å": 2.64}, "Ta": {"count": 9, "shortest_Å": 2.79, "mean_Å": 3.14}}, "charge_e": 0.64, "volume_Å³": 12.8, "moment_μB": 0.0}, "jump_Å": 3.01, "neighbours_left_behind": 13, "other_atoms_that_moved_over_1_Å": ["N 1.5"], "band": [[0.0, 0.0], [0.1, 0.04], [0.1, 0.51], [0.2, 0.35], [0.2, 0.57], [0.2, 0.18], [0.3, 0.37], [1.2, 2.36], [2.3, 3.62], [2.9, 3.44], [3.0, 3.36]], "other_bands'_tops_eV": ["4.40 (unfinished)"], "proposed_paths_that_gave_no_band": 1, "moved_with_spin": false, "rise_in_the_cell's_pressure_from_start_to_top_GPa": 1.36}}, {"cell": 1, "solution_energy_eV": {"r²SCAN": 0.62, "PBEsol": 0.03, "RPBE": 0.81}, "barrier_eV": {"r²SCAN": 3.43, "PBEsol": 3.46, "RPBE": 3.16}, "top_over_the_element_eV": {"r²SCAN": 4.05, "PBEsol": 3.49, "RPBE": 3.97}, "end_over_start_eV": {"r²SCAN": 1.9, "PBEsol": 1.93, "RPBE": 1.75}, "log10_of_the_hop's_rate_per_s": {"100 °C": {"r²SCAN": -33.4, "PBEsol": -33.8, "RPBE": -29.9, "spread": 3.9}, "400 °C": {"r²SCAN": -12.5, "PBEsol": -12.7, "RPBE": -10.5, "spread": 2.2}}, "in_r²SCAN": {"start's_distance_from_the_void_Å": 1.3, "at_the_start": {"neighbours": {"N": {"count": 5, "shortest_Å": 2.53, "mean_Å": 2.67}, "Ta": {"count": 9, "shortest_Å": 2.99, "mean_Å": 3.55}}, "charge_e": 0.75, "volume_Å³": 17.2, "moment_μB": 0.0, "atoms_near": "N 1.09 0.72 -2.17; N 0.42 0.20 2.59; N -2.28 0.80 1.10; N -1.39 -2.38 0.16; N 2.71 0.12 0.64; Ta -2.85 -0.90 0.06; Ta 2.82 -0.50 -1.30; N 0.72 -2.53 1.89; Ta 2.06 -0.98 2.30; Ta -1.13 1.60 2.66; N -1.83 2.39 -1.57; Ta 0.04 2.61 -2.19"}, "host_atoms_displaced_over_1_Å_at_the_start": {"N": 7, "Ta": 5}, "rise_in_the_cell's_pressure_on_insertion_GPa": 3.4, "estimated_change_at_a_relaxed_volume_eV": {"solution_energy": -0.21, "barrier": -0.35}, "at_the_top": {"neighbours": {"N": {"count": 5, "shortest_Å": 2.32, "mean_Å": 2.46}, "Ta": {"count": 7, "shortest_Å": 2.68, "mean_Å": 3.33}}, "charge_e": 0.69, "volume_Å³": 15.5, "moment_μB": 0.0, "atoms_near": "N 1.33 1.40 1.28; N -0.86 -1.83 -1.21; N 1.77 -1.62 0.23; N -1.75 1.67 -0.17; Ta -2.33 -0.14 -1.31; N -1.73 0.32 2.15; Ta 2.70 0.02 0.95; Ta -0.47 2.64 1.41; Ta 0.97 -2.97 -1.00; Ta -1.93 -2.91 0.14"}, "moving_most_across_the_top": "the guest", "at_the_end": {"neighbours": {"N": {"count": 8, "shortest_Å": 2.35, "mean_Å": 2.67}, "Ta": {"count": 12, "shortest_Å": 2.97, "mean_Å": 3.44}}, "charge_e": 0.72, "volume_Å³": 13.7, "moment_μB": 0.0}, "jump_Å": 3.0, "neighbours_left_behind": 6, "other_atoms_that_moved_over_1_Å": ["Ta 2.0"], "band": [[0.0, 0.0], [0.0, 0.42], [0.1, 0.54], [0.1, 1.48], [0.1, 1.74], [0.1, 1.52], [0.1, 1.25], [0.4, 1.75], [1.6, 3.53], [2.5, 2.46], [3.0, 2.06]], "other_bands'_tops_eV": ["4.47", "4.42 (unfinished)", "4.47 (unfinished)"], "moved_with_spin": false, "rise_in_the_cell's_pressure_from_start_to_top_GPa": 2.16}}, {"cell": 2, "solution_energy_eV": {"r²SCAN": 1.32, "PBEsol": 0.83, "RPBE": 1.59}, "barrier_eV": {"r²SCAN": 2.74, "PBEsol": 2.53, "RPBE": 2.57}, "top_over_the_element_eV": {"r²SCAN": 4.06, "PBEsol": 3.36, "RPBE": 4.16}, "end_over_start_eV": {"r²SCAN": 0.83, "PBEsol": 0.89, "RPBE": 0.78}, "log10_of_the_hop's_rate_per_s": {"100 °C": {"r²SCAN": -24.1, "PBEsol": -21.2, "RPBE": -21.9, "spread": 2.9}, "400 °C": {"r²SCAN": -7.4, "PBEsol": -5.8, "RPBE": -6.1, "spread": 1.6}}, "host_settled_in_another_run_by_eV": {"r²SCAN": 0.66}, "in_r²SCAN": {"start's_distance_from_the_void_Å": 0.6, "at_the_start": {"neighbours": {"N": {"count": 7, "shortest_Å": 2.4, "mean_Å": 2.69}, "Ta": {"count": 10, "shortest_Å": 2.95, "mean_Å": 3.3}}, "charge_e": 0.69, "volume_Å³": 14.1, "moment_μB": 0.0, "cell's_moment_μB": 0.6, "atoms_near": "N -2.08 0.93 -0.77; N 1.22 1.77 1.12; N -0.53 -1.16 -2.25; N -1.95 -1.96 0.10; N 0.40 -2.50 1.28; N -0.89 -0.11 2.72; N 1.82 0.72 -2.19; Ta -0.27 -2.82 -0.83; Ta 2.60 -0.93 -1.34; Ta -0.43 3.07 0.74; Ta 0.67 1.03 2.95; Ta -1.47 -1.87 2.19; N 0.36 2.98 -1.22; Ta 2.30 2.15 -0.77; Ta -1.95 0.43 -2.69; Ta -3.38 -0.34 0.23; Ta 2.35 -1.89 1.81"}, "host_atoms_displaced_over_1_Å_at_the_start": {"N": 1, "Ta": 1}, "rise_in_the_cell's_pressure_on_insertion_GPa": 3.09, "estimated_change_at_a_relaxed_volume_eV": {"solution_energy": -0.15, "barrier": -0.01}, "at_the_top": {"neighbours": {"N": {"count": 7, "shortest_Å": 2.25, "mean_Å": 2.68}, "Ta": {"count": 9, "shortest_Å": 2.54, "mean_Å": 3.39}}, "charge_e": 0.69, "volume_Å³": 14.4, "moment_μB": 0.0, "cell's_moment_μB": 0.4, "atoms_near": "N -1.06 -0.13 -1.98; N 0.59 -1.15 1.95; Ta 1.18 2.24 -0.17; N 0.46 1.77 1.79; N 2.57 0.71 0.13; Ta -2.24 -1.29 -0.88; N -0.79 2.67 -0.88; Ta 2.16 0.03 2.04; N -0.67 -2.80 -0.85; N -2.19 -1.77 1.05; Ta -0.12 -2.81 1.25; Ta -1.65 1.75 -2.40; N 1.70 2.04 -2.20; N -2.47 1.47 2.00; N -3.33 0.55 -1.04"}, "moving_most_across_the_top": "the guest", "at_the_end": {"neighbours": {"N": {"count": 8, "shortest_Å": 2.41, "mean_Å": 2.65}, "Ta": {"count": 11, "shortest_Å": 2.74, "mean_Å": 3.41}}, "charge_e": 0.7, "volume_Å³": 13.4, "moment_μB": 0.0}, "jump_Å": 3.69, "neighbours_left_behind": 11, "other_atoms_that_moved_over_1_Å": [], "band": [[0.0, 0.0], [0.0, 0.12], [0.3, 0.36], [1.1, 1.81], [1.9, 2.7], [2.7, 1.93], [3.3, 1.12], [3.6, 0.92], [3.7, 0.77]], "other_bands'_tops_eV": ["2.78", "2.78", "3.46 (unfinished)", "3.80 (unfinished)"], "moved_with_spin": false, "rise_in_the_cell's_pressure_from_start_to_top_GPa": 0.12}}, {"cell": 2, "no_barrier": "The search confirmed no path to another well. That sets no bound on its barrier.", "solution_energy_eV": {"r²SCAN": 0.01, "PBEsol": -0.09, "RPBE": 0.39}, "host_settled_in_another_run_by_eV": {"r²SCAN": 0.6}, "in_r²SCAN": {"start's_distance_from_the_void_Å": 1.8, "at_the_start": {"neighbours": {"N": {"count": 6, "shortest_Å": 2.65, "mean_Å": 2.85}, "Ta": {"count": 13, "shortest_Å": 3.27, "mean_Å": 3.69}}, "charge_e": 0.78, "volume_Å³": 17.4, "moment_μB": 0.0, "atoms_near": "N -0.62 -0.46 2.53; N 2.75 0.56 -0.08; N -2.13 1.85 -0.17; N -0.02 -2.73 0.76; N -1.51 0.13 -2.56; N 1.69 -1.24 -2.13; Ta 1.24 -2.90 -0.84; N 1.95 0.92 2.50; Ta -0.82 3.18 0.45; N 0.89 0.93 -3.19; Ta 2.68 0.60 -2.08; N 2.66 -2.22 0.43; Ta 3.05 -0.62 1.62; Ta -1.22 -2.32 2.37; Ta -3.22 0.53 -1.42; N -0.32 -2.77 -2.21; Ta -0.02 -1.06 -3.42"}, "host_atoms_displaced_over_1_Å_at_the_start": {"N": 5, "Ta": 7}, "rise_in_the_cell's_pressure_on_insertion_GPa": 3.1, "estimated_change_at_a_relaxed_volume_eV": {"solution_energy": -0.18}}}, {"cell": 3, "solution_energy_eV": {"r²SCAN": 0.94, "PBEsol": 0.64, "RPBE": 1.37}, "barrier_eV": {"r²SCAN": 5.37, "PBEsol": 5.24, "RPBE": 5.11}, "top_over_the_element_eV": {"r²SCAN": 6.31, "PBEsol": 5.88, "RPBE": 6.48}, "end_over_start_eV": {"r²SCAN": 0.63, "PBEsol": 0.85, "RPBE": 0.52}, "log10_of_the_hop's_rate_per_s": {"100 °C": {"r²SCAN": -59.7, "PBEsol": -57.9, "RPBE": -56.1, "spread": 3.6}, "400 °C": {"r²SCAN": -27.1, "PBEsol": -26.1, "RPBE": -25.1, "spread": 2.0}}, "in_r²SCAN": {"start's_distance_from_the_void_Å": 0.2, "at_the_start": {"neighbours": {"N": {"count": 6, "shortest_Å": 2.46, "mean_Å": 2.56}, "Ta": {"count": 13, "shortest_Å": 2.9, "mean_Å": 3.55}}, "charge_e": 0.7, "volume_Å³": 14.0, "moment_μB": 0.0, "atoms_near": "N 1.14 1.84 -1.16; N -2.05 0.97 -1.04; N 0.00 0.75 2.43; N -0.55 -2.40 0.67; N -0.43 -1.34 -2.17; N 2.53 -0.57 0.72; Ta -1.01 -1.21 2.43; Ta -0.70 1.80 -2.33; Ta 1.46 -2.33 1.41; Ta 2.86 1.31 0.03; N -2.61 0.13 1.86; Ta 0.21 -3.01 -1.32; Ta -2.86 1.78 0.52; Ta -2.57 -0.68 -2.31"}, "host_atoms_displaced_over_1_Å_at_the_start": {}, "rise_in_the_cell's_pressure_on_insertion_GPa": 2.06, "estimated_change_at_a_relaxed_volume_eV": {"solution_energy": -0.08, "barrier": -0.07}, "at_the_top": {"neighbours": {"N": {"count": 7, "shortest_Å": 2.18, "mean_Å": 2.63}, "Ta": {"count": 11, "shortest_Å": 2.39, "mean_Å": 3.36}}, "charge_e": 0.62, "volume_Å³": 13.0, "moment_μB": 0.0, "atoms_near": "N 1.40 -1.34 -1.01; N -1.32 -0.06 1.96; Ta -0.95 1.95 1.00; N 0.16 2.38 -0.59; N -0.67 0.13 -2.39; Ta 0.93 -2.60 0.57; N -1.16 -2.60 -0.13; N 0.60 1.57 2.37; Ta -0.28 -2.06 -2.11; Ta 1.62 0.26 -2.52; Ta 0.63 -0.39 2.99; Ta -1.31 2.00 -2.10; N -2.53 1.91 -0.28; N 2.02 -1.60 1.96; Ta -1.91 -1.83 1.97"}, "moving_most_across_the_top": "the guest", "at_the_end": {"neighbours": {"N": {"count": 7, "shortest_Å": 2.49, "mean_Å": 2.64}, "Ta": {"count": 11, "shortest_Å": 2.91, "mean_Å": 3.45}}, "charge_e": 0.73, "volume_Å³": 14.1, "moment_μB": 0.0}, "jump_Å": 8.34, "neighbours_left_behind": 15, "other_atoms_that_moved_over_1_Å": [], "band": [[0.0, 0.0], [0.9, 0.91], [2.0, 2.4], [2.8, 3.99], [3.6, 5.33], [4.7, 3.68], [5.6, 2.54], [5.9, 2.34], [6.2, 2.02], [7.2, 1.54], [8.3, 0.6]], "other_bands'_tops_eV": ["3.99 (to no well)"], "proposed_paths_that_gave_no_band": 2, "moved_with_spin": false, "rise_in_the_cell's_pressure_from_start_to_top_GPa": 0.82}}, {"cell": 3, "solution_energy_eV": {"r²SCAN": 1.46, "PBEsol": 1.25, "RPBE": 1.94}, "barrier_eV": {"r²SCAN": 3.45, "PBEsol": 3.63, "RPBE": 3.1}, "top_over_the_element_eV": {"r²SCAN": 4.91, "PBEsol": 4.88, "RPBE": 5.04}, "end_over_start_eV": {"r²SCAN": 2.45, "PBEsol": 2.38, "RPBE": 2.24}, "log10_of_the_hop's_rate_per_s": {"100 °C": {"r²SCAN": -33.7, "PBEsol": -36.2, "RPBE": -29.0, "spread": 7.2}, "400 °C": {"r²SCAN": -12.7, "PBEsol": -14.1, "RPBE": -10.1, "spread": 4.0}}, "in_r²SCAN": {"start's_distance_from_the_void_Å": 0.4, "at_the_start": {"neighbours": {"N": {"count": 9, "shortest_Å": 2.46, "mean_Å": 2.7}, "Ta": {"count": 10, "shortest_Å": 2.85, "mean_Å": 3.32}}, "charge_e": 0.7, "volume_Å³": 13.4, "moment_μB": 0.0, "atoms_near": "N -0.92 2.28 -0.03; N 1.70 -1.38 1.16; N -2.22 0.15 -1.27; N 0.18 0.87 -2.42; N -1.03 -2.29 -0.81; N -0.92 -1.09 2.40; N 0.61 1.57 2.29; Ta 0.93 -0.46 2.65; N 1.60 -1.54 -1.87; Ta -0.69 -1.19 -2.57; Ta -2.68 1.24 0.53; N 2.61 1.52 0.36; Ta 2.98 -0.88 -0.36; Ta 1.12 2.90 0.81; Ta -0.49 2.76 -1.86; Ta 1.14 -3.16 -0.23"}, "host_atoms_displaced_over_1_Å_at_the_start": {}, "rise_in_the_cell's_pressure_on_insertion_GPa": 1.92, "estimated_change_at_a_relaxed_volume_eV": {"solution_energy": -0.07, "barrier": -0.29}, "at_the_top": {"neighbours": {"N": {"count": 8, "shortest_Å": 2.4, "mean_Å": 2.67}, "Ta": {"count": 7, "shortest_Å": 2.62, "mean_Å": 3.18}}, "charge_e": 0.69, "volume_Å³": 13.9, "moment_μB": 0.0, "atoms_near": "N -1.46 -1.90 0.00; N -0.87 0.20 2.31; N 2.22 1.15 -0.23; N 1.27 -1.56 -1.57; N -0.53 0.05 -2.52; Ta 1.58 0.42 -2.05; Ta -1.36 1.98 1.44; N -0.90 2.70 -0.43; N -2.77 0.55 0.65; Ta -2.18 -1.04 1.64; Ta 2.19 0.89 1.86; N 0.69 2.21 2.04; Ta -2.03 -1.52 -1.94; N 1.45 -0.47 3.20"}, "moving_most_across_the_top": "the guest", "at_the_end": {"neighbours": {"N": {"count": 7, "shortest_Å": 2.5, "mean_Å": 2.65}, "Ta": {"count": 11, "shortest_Å": 2.67, "mean_Å": 3.3}}, "charge_e": 0.65, "volume_Å³": 13.1, "moment_μB": 0.0}, "jump_Å": 3.45, "neighbours_left_behind": 12, "other_atoms_that_moved_over_1_Å": ["Ta 1.8", "N 1.6"], "band": [[0.0, 0.0], [0.3, 1.04], [0.3, 1.01], [0.3, 0.7], [0.2, 0.8], [0.3, 0.82], [0.3, 0.94], [0.7, 1.4], [2.5, 3.48], [3.2, 2.68], [3.5, 2.54]], "band's_warnings": ["neb_end_point"], "other_bands'_tops_eV": ["5.81 (unfinished)"], "proposed_paths_that_gave_no_band": 1, "moved_with_spin": false, "rise_in_the_cell's_pressure_from_start_to_top_GPa": 2.51}}], "run_times": ["a search for paths on the learned potential PET-MAD-S 1.6 (118 atoms): 7,224 s on 16 vCPUs (AMD EPYC).", "r²SCAN relaxations and elastic bands in our DFT code, for a guest in a void, 14 runs (118 atoms): 206 to 5,585 s each on 16 vCPUs (AMD EPYC, AMD EPYC 9755, Intel Xeon, Intel Xeon 6975P-C).", "searches for saddles and their ends with a learned potential, and not DFT, 7 runs (118 atoms): 10 to 66 s each on one shared H100.", "a search for paths on the learned potential PET-MAD-S 1.6, 4 runs (118 atoms): 990 to 2,571 s each on 4 vCPUs (AMD EPYC).", "searches for lower electronic states, and single points in r²SCAN, PBEsol and RPBE, in our DFT code, 5 runs (118 atoms): 2,007 to 11,691 s each on 16 vCPUs (AMD EPYC 9755, Intel Xeon).", "r²SCAN relaxations and elastic bands in our DFT code, for a guest in a void (118 atoms): 111 s on one H100.", "searches for lower electronic states, and single points in r²SCAN, PBEsol and RPBE, in our DFT code, 4 runs (117 to 118 atoms): 46 to 200 s each on one H100.", "r²SCAN relaxation of an element's crystal in our DFT code (1 atoms): 8 s on 8 vCPUs (AMD EPYC).", "PBEsol relaxation of an element's crystal in our DFT code (1 atoms): 7 s on 8 vCPUs (AMD EPYC).", "RPBE relaxation of an element's crystal in our DFT code (1 atoms): 8 s on 8 vCPUs (AMD EPYC).", "searches for lower electronic states, and single points in r²SCAN, PBEsol and RPBE, in our DFT code (117 atoms): 42 s on one H200."]}